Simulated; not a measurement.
{"formula": "NiPtHfO6", "space_group": "P4_2nm", "property": "relaxed structure and formation energy", "method": {"name": "r²SCAN+U (U = 2.4 eV on Ni)", "program": "our DFT code", "known_error": "On oxides and halides with a U in our tests, it missed measured formation enthalpies by 0.03 eV per atom and volumes by 1% on average. Its competing phases and elements may have used any of our builds. Put on one zero, their energies agreed within 0.13 meV per atom in nine of ten, but about one magnetic run in fifty ended in another state."}, "notes": ["A learned potential took the relaxation's first steps, and DFT finished it. No distortion of lower symmetry was looked for, except any that an order of spins or orbitals brings, so the crystal may be unstable against one.", "The values with spin–orbit coupling rest on a further run, with no atom moved and the spins started along c. All the others leave it out. In our tests on six compounds, our DFT code and VASP differed by 0.01 eV per atom on average in the coupling's effect on the formation energy.", "The hull is built from a list of measured and predicted phases of these elements, in the same method. Most of those were relaxed by a learned potential and then loosely by DFT, which in a few left the potential's cell as it was.", "The energies of the metals with a U, and of O₂, F₂ and Cl₂, each have a shift that is fitted to measured formation enthalpies.", "A label such as O1 counts that element's sites, in the structure's order.", "Our list of phases has no other structure of this formula, so none was compared.", "Its gap is called direct or indirect in the zone of the magnetic cell, which is twice as large as the crystal's primitive cell and folds its bands.", "With spin–orbit coupling a gap in r²SCAN+U is usually too narrow, so it needn't be nearer the real one than the gap without.", "The magnetic orders were compared without spin–orbit coupling, which is strong on Pt, and can change which is lowest.", "r²SCAN+U can choose the wrong magnetic order, or give one to a crystal that really has none."], "caution": "Some of these results are doubtful; see the notes after them.", "values": {"formation_energy_eV_per_atom": -1.691, "energy_above_hull_meV_per_atom": 128, "band_gap_eV": 0.12, "gap_is_direct": false, "least_direct_gap_eV": 0.18, "density_g_per_cm3": 8.68, "volume_Å3_per_atom": 11.23, "magnetic_order": "antiferromagnetic", "kind_of_order_is_decided_in_this_method": true, "net_moment_μB_per_formula_unit": 0.0, "formation_energy_with_spin_orbit_eV_per_atom": -1.707, "band_gap_with_spin_orbit_eV": 0.0, "dimensions_of_bonding": 3, "is_polar": true, "nearest_neighbours_Å": {"Pt–O": 1.92, "Ni–O": 1.99, "Hf–O": 2.05}, "neighbours": {"Ni": "6 O (2 at 1.99, 2 at 2.03 and 2 at 2.07 Å) [NiO₆ octahedron, angles 75 to 101°]", "Pt": "6 O (2 at 1.92, 2 at 1.96 and 2 at 1.98 Å) [PtO₆ octahedron, angles 78 to 100°]", "Hf": "6 O (2 at 2.05, 2 at 2.06 and 2 at 2.09 Å) [HfO₆ octahedron, angles 78 to 100°]", "O1": "1 Pt at 1.96 Å, 1 Ni at 2.03 Å and 1 Hf at 2.05 Å", "O2": "1 Pt at 1.98 Å, 1 Ni at 1.99 Å and 1 Hf at 2.06 Å", "O3": "1 Pt at 1.92 Å, 1 Ni at 2.07 Å and 1 Hf at 2.09 Å"}, "shortest_distances_of_other_pairs_Å": {"Pt–Hf": 3.09, "Ni–Hf": 3.12, "Ni–Pt": 3.13}, "lowest_mixture_of_other_formulas": [{"formula": "HfO2", "space_group": "P2_1/c", "share_of_atoms": 0.333, "formation_energy_eV_per_atom": -3.9, "structure_is_from": "the Materials Project"}, {"formula": "PtO2", "space_group": "Pnnm", "share_of_atoms": 0.333, "formation_energy_eV_per_atom": -0.724, "structure_is_from": "the Materials Project"}, {"formula": "Ni7O8", "space_group": "Fm-3m", "share_of_atoms": 0.238, "formation_energy_eV_per_atom": -1.166, "structure_is_from": "our own calculations"}, {"formula": "O2", "share_of_atoms": 0.095}], "energy_above_that_mixture_meV_per_atom": 128}, "structure": {"cell": {"a": 4.652, "c": 9.34}, "sites": [["Ni", "2a", 0, 0, 0], ["Pt", "2a", 0, 0, 0.3356], ["Hf", "2a", 0, 0, 0.6661], ["O", "4c", 0.1886, 0.1886, 0.1727], ["O", "4c", 0.1979, 0.1979, 0.4954], ["O", "4c", 0.2088, 0.2088, 0.8342]], "relaxed_in": "r²SCAN+U (U = 2.4 eV on Ni)", "before_relaxation": {"source": "a calculated one from the Alexandria database", "space_group": "P4_2nm", "cell": {"a": 4.723, "c": 9.406}, "sites": [["Ni", "2a", 0, 0, 0], ["Pt", "2a", 0, 0, 0.3356], ["Hf", "2a", 0, 0, 0.6681], ["O", "4c", 0.1906, 0.1906, 0.1744], ["O", "4c", 0.1955, 0.1955, 0.4969], ["O", "4c", 0.2075, 0.2075, 0.8335]]}}, "notes_on_the_results": {"notes": ["Through its 6 O, Ni shares edges with 1 Pt and 1 Hf, and corners with 4 Pt and 4 Hf. Through its 6 O, Pt shares edges with 1 Ni and 1 Hf, and corners with 4 Ni and 4 Hf. Through its 6 O, Hf shares edges with 1 Ni and 1 Pt, and corners with 4 Ni and 4 Pt.", "The formation energy is relative to Ni's fitted energy, fcc Pt, hcp Hf and O₂'s fitted energy.", "Occupations of the d shells' natural orbitals, out of 1 for each spin, with U = 2.4 eV on Ni: Ni, majority 1.00, 0.99 × 2, 0.95 × 2 and minority 0.99 × 2, 0.97, 0.18, 0.16.", "The electrons with a U may settle in several states, and this is the lowest that a search found in this cell.", "With spin–orbit coupling any gap is at most 0.03 eV.", "The crystal has moments on Pt, which has no U, and in our tests on such compounds so narrow a gap in r²SCAN+U was typically a seventh of HSE06's."]}, "run_times": {"relaxation_and_ground_state": ["The learned potential PET-OMat, first guess at the structure, which DFT may not use (18 atoms): 11 s on 4 vCPUs (AMD EPYC).", "Our DFT code, r²SCAN+U single point, 13 runs: from 18 s (36 atoms, 16 k-points, spin-polarised, light settings) to 68 s (18 atoms, 128 k-points, spin-polarised, light settings) on 4 vCPUs (AMD EPYC), summing to 8.2 min.", "Our DFT code, r²SCAN+U single point, 14 runs (spin-polarised): from 24 s (36 atoms, 75 k-points, light settings) to 64 s (36 atoms, 243 k-points) on 16 vCPUs (AMD EPYC), summing to 8.8 min.", "Our DFT code, r²SCAN+U search for the lowest filling of the orbitals, 2 runs (spin-polarised, light settings): 41 s (36 atoms, 9 k-points) and 48 s (18 atoms, 18 k-points) on 4 vCPUs (AMD EPYC).", "Our DFT code, r²SCAN+U relaxation, 6 runs: from 22 s (18 atoms, 192 k-points, 7 steps) to 79 s (36 atoms, 100 k-points, spin-polarised, 8 steps) on 16 vCPUs (AMD EPYC), summing to 4.3 min.", "Our DFT code, r²SCAN+U single point with band energies, 4 runs (36 atoms, spin-polarised): from 25 s (32 k-points, bands at 12 k-points) to 74 s (243 k-points, bands at 36 k-points) on 16 vCPUs (AMD EPYC), summing to 3.8 min.", "Our DFT code, r²SCAN+U+SOC single point with band energies (36 atoms, 32 k-points, bands at 12 k-points): 70 s on 16 vCPUs (AMD EPYC).", "Together these used 5.5 vCPU-hours."]}}